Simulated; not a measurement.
{"series": "Core levels after adsorption of the fluoromethanes on bare C54-TiSi₂(001)", "what_changes": "the number of F", "about": "These values are gathered from the members' own records, and the series may have further members that aren't given here. A pair of members is compared in the methods that have both. The methods disagree on it if two put it in opposite orders, each by more than any stated margin, and it's otherwise too close to tell if one is within that margin. Signs are counted likewise. A percentage is null where the mean size is within the margin. Agreement between methods doesn't show that they're right.", "quantities": [{"quantity": "F 1s binding energy from the Fermi level, in eV", "methods_and_checks": ["Plane-wave PAW DFT in VASP 6.6.1, as the difference of total energies with and without a core hole, corrected on a surface for the hole's periodic images. Each functional takes the same structure, which r²SCAN+rVV10 in our DFT code relaxed, mostly from a learned potential's proposal. Each element's binding energies are tied to one measured line, so the functionals' agreement on their size shows little, and it's their changes between members that test them. The runs have a frozen core, and on our test molecules r²SCAN's 2p shifts of Al, Si, P and S were on average 6 to 7% larger than all-electron PySCF's, by up to 0.6 eV, and some metals' were off by as large a share or more. A small shift whose initial- and final-state parts nearly cancel can be off by a larger one. A member with unlike atoms of an element gives the sort that its note names. Unless the quantity names an element, that atom can be of another element from one member to the next, as the one that binds comes first. Outside metals each face has its own zero, its vacuum level, so a change of binding energy between faces includes that of their potentials, and spectra wouldn't show it as it stands. Members can differ in their site and coverage, and their own records have the known errors."], "members": [{"member": "CH3F", "note": "1s of F in CH3F, bonded to C, and to Ti of the surface; its sort is unchecked against measurements", "r²SCAN": 687.83, "RPBE": 687.59, "PBEsol": 687.65}, {"member": "CHF3", "note": "1s of F in CHF3, bonded to C, and to Ti of the surface; its sort is unchecked against measurements", "r²SCAN": 688.87, "RPBE": 688.61, "PBEsol": 688.65}], "agreement": {"margin": 0.1, "all methods": {"on_each_member's_sign": {"agree": 2, "disagree": 0}, "on_each_pair's_order": {"agree": 1, "disagree": 0}}, "RPBE against r²SCAN": {"on_each_member's_sign": {"agree": 2, "disagree": 0}, "on_each_pair's_order": {"agree": 1, "disagree": 0}, "mean_difference": -0.25, "mean_absolute_difference_as_percent_of_the_mean_size": 0.0, "mean_absolute_difference_in_changes_between_members_as_percent_of_their_mean_size": 1.9}, "PBEsol against r²SCAN": {"on_each_member's_sign": {"agree": 2, "disagree": 0}, "on_each_pair's_order": {"agree": 1, "disagree": 0}, "mean_difference": -0.2, "mean_absolute_difference_as_percent_of_the_mean_size": 0.0, "mean_absolute_difference_in_changes_between_members_as_percent_of_their_mean_size": 3.8}}}, {"quantity": "shift of the named atom's line from the free molecule's, in eV", "methods_and_checks": ["Plane-wave PAW DFT in VASP 6.6.1, as the difference of total energies with and without a core hole, corrected on a surface for the hole's periodic images. Each functional takes the same structure, which r²SCAN+rVV10 in our DFT code relaxed, mostly from a learned potential's proposal. Each element's binding energies are tied to one measured line, so the functionals' agreement on their size shows little, and it's their changes between members that test them. The runs have a frozen core, and on our test molecules r²SCAN's 2p shifts of Al, Si, P and S were on average 6 to 7% larger than all-electron PySCF's, by up to 0.6 eV, and some metals' were off by as large a share or more. A small shift whose initial- and final-state parts nearly cancel can be off by a larger one. A member with unlike atoms of an element gives the sort that its note names. Unless the quantity names an element, that atom can be of another element from one member to the next, as the one that binds comes first. Outside metals each face has its own zero, its vacuum level, so a change of binding energy between faces includes that of their potentials, and spectra wouldn't show it as it stands. Members can differ in their site and coverage, and their own records have the known errors."], "members": [{"member": "CH3F", "note": "1s of F in CH3F, bonded to C, and to Ti of the surface; counted from free CH3F's F bonded to C; its sort is unchecked against measurements", "r²SCAN": -1.26, "RPBE": -1.59, "PBEsol": -1.47}, {"member": "CHF3", "note": "1s of F in CHF3, bonded to C, and to Ti of the surface; counted from free CHF3's F bonded to C; its sort is unchecked against measurements", "r²SCAN": -1.92, "RPBE": -2.12, "PBEsol": -2.05}], "agreement": {"margin": 0.1, "all methods": {"on_each_member's_sign": {"agree": 2, "disagree": 0}, "on_each_pair's_order": {"agree": 1, "disagree": 0}}, "RPBE against r²SCAN": {"on_each_member's_sign": {"agree": 2, "disagree": 0}, "on_each_pair's_order": {"agree": 1, "disagree": 0}, "mean_difference": -0.265, "mean_absolute_difference_as_percent_of_the_mean_size": 16.7, "mean_absolute_difference_in_changes_between_members_as_percent_of_their_mean_size": 19.7}, "PBEsol against r²SCAN": {"on_each_member's_sign": {"agree": 2, "disagree": 0}, "on_each_pair's_order": {"agree": 1, "disagree": 0}, "mean_difference": -0.17, "mean_absolute_difference_as_percent_of_the_mean_size": 10.7, "mean_absolute_difference_in_changes_between_members_as_percent_of_their_mean_size": 12.1}}}, {"quantity": "C 1s binding energy from the Fermi level, in eV", "methods_and_checks": ["Plane-wave PAW DFT in VASP 6.6.1, as the difference of total energies with and without a core hole, corrected on a surface for the hole's periodic images. Each functional takes the same structure, which r²SCAN+rVV10 in our DFT code relaxed, mostly from a learned potential's proposal. Each element's binding energies are tied to one measured line, so the functionals' agreement on their size shows little, and it's their changes between members that test them. The runs have a frozen core, and on our test molecules r²SCAN's 2p shifts of Al, Si, P and S were on average 6 to 7% larger than all-electron PySCF's, by up to 0.6 eV, and some metals' were off by as large a share or more. A small shift whose initial- and final-state parts nearly cancel can be off by a larger one. A member with unlike atoms of an element gives the sort that its note names. Unless the quantity names an element, that atom can be of another element from one member to the next, as the one that binds comes first. Outside metals each face has its own zero, its vacuum level, so a change of binding energy between faces includes that of their potentials, and spectra wouldn't show it as it stands. Members can differ in their site and coverage, and their own records have the known errors."], "members": [{"member": "CH3F", "note": "1s of C in CH3F, bonded to 3 H and F; its sort is unchecked against measurements", "r²SCAN": 287.6, "RPBE": 287.37, "PBEsol": 287.3}, {"member": "CHF3", "note": "1s of C in CHF3, bonded to H and 3 F; its sort is unchecked against measurements", "r²SCAN": 292.72, "RPBE": 292.32, "PBEsol": 292.29}], "agreement": {"margin": 0.1, "all methods": {"on_each_member's_sign": {"agree": 2, "disagree": 0}, "on_each_pair's_order": {"agree": 1, "disagree": 0}}, "RPBE against r²SCAN": {"on_each_member's_sign": {"agree": 2, "disagree": 0}, "on_each_pair's_order": {"agree": 1, "disagree": 0}, "mean_difference": -0.315, "mean_absolute_difference_as_percent_of_the_mean_size": 0.1, "mean_absolute_difference_in_changes_between_members_as_percent_of_their_mean_size": 3.3}, "PBEsol against r²SCAN": {"on_each_member's_sign": {"agree": 2, "disagree": 0}, "on_each_pair's_order": {"agree": 1, "disagree": 0}, "mean_difference": -0.365, "mean_absolute_difference_as_percent_of_the_mean_size": 0.1, "mean_absolute_difference_in_changes_between_members_as_percent_of_their_mean_size": 2.5}}}, {"quantity": "shift from the substrate's own line, of a surface atom that the species has changed, in eV", "methods_and_checks": ["Plane-wave PAW DFT in VASP 6.6.1, as the difference of total energies with and without a core hole, corrected on a surface for the hole's periodic images. Each functional takes the same structure, which r²SCAN+rVV10 in our DFT code relaxed, mostly from a learned potential's proposal. Each element's binding energies are tied to one measured line, so the functionals' agreement on their size shows little, and it's their changes between members that test them. The runs have a frozen core, and on our test molecules r²SCAN's 2p shifts of Al, Si, P and S were on average 6 to 7% larger than all-electron PySCF's, by up to 0.6 eV, and some metals' were off by as large a share or more. A small shift whose initial- and final-state parts nearly cancel can be off by a larger one. A member with unlike atoms of an element gives the sort that its note names. Unless the quantity names an element, that atom can be of another element from one member to the next, as the one that binds comes first. Outside metals each face has its own zero, its vacuum level, so a change of binding energy between faces includes that of their potentials, and spectra wouldn't show it as it stands. Members can differ in their site and coverage, and their own records have the known errors."], "members": [{"member": "CH3F", "note": "2p3/2 of surface Ti bonded to 8 Si, and to F of the species; its sort is unchecked against measurements", "r²SCAN": 0.63, "RPBE": 0.58, "PBEsol": 0.59}, {"member": "CHF3", "note": "2p3/2 of surface Ti bonded to 8 Si, and to F of the species; its sort is unchecked against measurements", "r²SCAN": 0.56, "RPBE": 0.51, "PBEsol": 0.52}], "agreement": {"margin": 0.1, "all methods": {"on_each_member's_sign": {"agree": 2, "disagree": 0}, "on_each_pair's_order": {"agree": 0, "disagree": 0, "too_close_to_tell": 1}}, "RPBE against r²SCAN": {"on_each_member's_sign": {"agree": 2, "disagree": 0}, "on_each_pair's_order": {"agree": 0, "disagree": 0, "too_close_to_tell": 1}, "mean_difference": -0.05, "mean_absolute_difference_as_percent_of_the_mean_size": 8.4, "mean_absolute_difference_in_changes_between_members_as_percent_of_their_mean_size": null}, "PBEsol against r²SCAN": {"on_each_member's_sign": {"agree": 2, "disagree": 0}, "on_each_pair's_order": {"agree": 0, "disagree": 0, "too_close_to_tell": 1}, "mean_difference": -0.04, "mean_absolute_difference_as_percent_of_the_mean_size": 6.7, "mean_absolute_difference_in_changes_between_members_as_percent_of_their_mean_size": null}}}]}